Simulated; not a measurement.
{"formula": "Rb2SbBr6", "space_group": "Fm-3m", "property": "plasma frequency and Fermi velocity", "method": {"name": "r²SCAN+rVV10", "program": "The DFT code and BoltzTraP2 26.3.1", "known_error": "In our tests on 28 metals, its plasma frequencies missed the measured ones by 13% in the median and were mostly too high, most of all in the magnets Fe and FeSn, at 1.7 and 2.6 times the measured."}, "notes": ["BoltzTraP2 interpolated the bands from 35 irreducible k-points. The sums over the Fermi surface are at 300 K, without spin–orbit coupling. The plasma frequency is Drude's, unscreened. All electrons are taken to have one mean free path λ, which isn't calculated. Correlations that make electrons heavier are left out."], "caution": "The crystal's structure or ground state is in some doubt; see the notes after the results.", "structure": {"cell": {"a": 10.608}, "sites": [["Rb", "8c", 0.25, 0.25, 0.25], ["Sb", "4a", 0, 0, 0], ["Br", "24e", 0.2525, 0, 0]], "relaxed_in": "r²SCAN+rVV10", "starting_structure": "a calculated one from the Materials Project"}, "values": {"plasma_frequency_eV": 1.54, "rms_fermi_velocity_1e5_m_per_s": 2.96, "resistivity_times_mean_free_path_1e-16_ohm_m2": 62.9}, "ground_state": {"method": "r²SCAN+rVV10", "program": "dft", "energy_above_hull_meV_per_atom": 0, "magnetic_order": "none"}, "notes_on_the_results": {"notes": ["On their own k-mesh, these sums have 0.34 states per eV and atom at the Fermi level.", "The remaining notes are on the crystal's structure and ground state.", "The crystal's relaxation began in space group I4_1/a with 36 atoms in the primitive cell, and ended within 0.03 Å of the higher symmetry of space group Fm-3m.", "By the formula's charges, its Sb has a partly filled s shell, so in the real crystal those ions may split into two valences and open a gap. In our tests BaBiO₃, SrBiO₃ and BiO₂ were metals with one Bi site, but had gaps in lower forms with two."]}, "run_times": {"this_property": ["r²SCAN+rVV10 single point with band energies, 2 runs (9 atoms, 6×6×6 k-mesh): 14 s (bands at 16 k-points) and 18 s (bands at 35 k-points) on 4 vCPUs (Intel Xeon).", "r²SCAN+rVV10 single point with band energies (9 atoms, 6×6×6 k-mesh, bands at 320 k-points): 20 s on 16 vCPUs (Intel Xeon).", "BoltzTraP2, band interpolation and Boltzmann transport, 2 runs (9 atoms, 1 band): 2 s (16 irreducible k-points) and 2 s (35 irreducible k-points) on 4 vCPUs (Intel Xeon).", "Together these used 7.7 vCPU-minutes."]}}